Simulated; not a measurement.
{"formula": "Y2NICl2", "space_group": "C2/m", "property": "electric field gradients and quadrupole couplings", "method": {"name": "r²SCAN+rVV10", "program": "dft", "known_error": "In our tests on 74 crystals, 83 quadrupole couplings of various elements lay typically 10% from the measured ones, and within 25% four times in five, though small ones can be far off."}, "notes": ["The gradients are for atoms at rest. Vzz is the tensor's principal value of largest size. A coupling is the size of eQVzz/h, for the isotope's tabulated quadrupole moment Q (Stone, IAEA, INDC(NDS)-0833, 2021). A site's number counts its element's sites in the structure's order.", "Spin–orbit coupling is left out, which can move the gradients at and beside I. In our tests it moved some heavy elements' by next to nothing, and Bi's in Bi₂Se₃ by over half.", "The remaining notes are on the crystal's structure and ground state.", "The gap of a halide in r²SCAN+rVV10 is typically 25 to 35% too narrow, by our tests."], "caution": "Some of these results are doubtful; see the notes after them.", "structure": {"cell": {"a": 19.086, "b": 3.854, "c": 12.171, "beta": 133.01}, "sites": [["Y", "4i", 0.0798, 0, 0.1875], ["Y", "4i", 0.3576, 0, 0.0039], ["N", "4i", 0.0805, 0, 0.0061], ["I", "4i", 0.2472, 0, 0.6525], ["Cl", "4i", 0.1648, 0, 0.8469], ["Cl", "4i", 0.4632, 0, 0.7079]], "relaxed_in": "r²SCAN+rVV10", "starting_structure": "a calculated one, made by putting other elements into a structure from the Materials Project or the Crystallography Open Database and relaxing it with the learned potential PET-OMat"}, "values": {"sites": {"Y1": {"Vzz_1e21_V_per_m2": 11.1, "asymmetry": 0.49}, "Y2": {"Vzz_1e21_V_per_m2": 9.27, "asymmetry": 0.91}, "N": {"Vzz_1e21_V_per_m2": 1.9, "asymmetry": 0.49, "isotope": "14N", "quadrupole_coupling_size_MHz": 0.94, "highest_NQR_line_MHz": 0.821}, "I": {"Vzz_1e21_V_per_m2": 18.0, "asymmetry": 0.33, "isotope": "127I", "quadrupole_coupling_size_MHz": 299, "highest_NQR_line_MHz": 88.0}, "Cl1": {"Vzz_1e21_V_per_m2": -3.17, "asymmetry": 0.37, "Vzz_axis": "at 61° to its shortest bond (to Y)", "isotope": "35Cl", "quadrupole_coupling_size_MHz": 6.26, "highest_NQR_line_MHz": 3.2}, "Cl2": {"Vzz_1e21_V_per_m2": 2.62, "asymmetry": 0.03, "Vzz_axis": "along c", "isotope": "35Cl", "quadrupole_coupling_size_MHz": 5.17, "highest_NQR_line_MHz": 2.58}}}, "ground_state": {"method": "r²SCAN+rVV10", "program": "dft", "energy_above_hull_meV_per_atom": 41, "magnetic_order": "none"}, "notes_on_the_results": {"notes": ["By Löwdin's projections, Cl1's p orbital along the axis of Vzz holds 1.87 electrons, and the two across it 1.81 each on average; Cl2's p orbital along the axis of Vzz holds 1.79 electrons, and the two across it 1.81 each on average. These counts move charge from anions to cations, so they compare only between sites with like neighbours, and to about 0.03 electron. In our tests an imbalance of under 0.2 electron followed the gradient poorly.", "Where the asymmetry is near 1, Vzz's sign and axis say little.", "The remaining notes are on the crystal's structure and ground state.", "The crystal's relaxation moved far from the starting structure."]}, "run_times": {"this_property": ["r²SCAN+rVV10 single point with electric field gradients (12 atoms, 120 k-points): 7 s on 16 vCPUs (AMD EPYC).", "r²SCAN+rVV10 single point (12 atoms, 120 k-points): 9 s on 16 vCPUs (Intel Xeon).", "Together these used 4.3 vCPU-minutes."]}}